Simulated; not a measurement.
{"formula": "BaAg6Zn2", "space_group": "P4/mmm", "property": "optical response and colour of a metal", "method": {"name": "r²SCAN", "program": "dft", "known_error": "In our tests on 21 metals, its reflectance near 633 nm missed the measured one by 4 percentage points in the median, but by 19 to 28 in copper, TiN and AuAl₂, and in an earlier test by 38 in VN."}, "notes": ["The spectrum is that of independent particles, without local fields or spin–orbit coupling. The free electrons' damping isn't calculated, but taken as 0.1 eV. The transitions between bands are smeared by 0.1 eV, and their lifetimes, which would smooth peaks and dips, are left out.", "A reflectance is a flat surface's at normal incidence, and the colour is that of its mirror reflection in daylight. They and ε are means over polarisations. The film is free-standing and has that mean ε, and the sunlight is AM1.5G. The sphere is far smaller than the wavelength, and a value for a range is a mean over photon energy.", "r²SCAN puts the filled d bands of Ag too high, so any transitions from them begin too low, in a true metal by some tenths of an eV.", "The lowest plasmon is taken as the first energy at which ε₁ rises through zero with an ε₂ under 2, or under 5 if that zero is sharp. The strongest peak of energy loss can lie far higher."], "values": {"unscreened_plasma_energy_of_free_electrons_eV": 5.45, "polarisation_of_plasmon_and_onset": "none, as they are those of the mean ε", "lowest_plasmon_eV": 7.23, "interband_onset_eV": null, "reflectance_percent": {"450 nm": 78, "550 nm": 81, "633 nm": 82, "650 nm": 82}, "permittivity_at_633_nm": {"ε1": -19, "ε2": 10}, "interband_ε2": {"0.5 eV": 69, "0.75 eV": 65, "1 eV": 43, "1.25 eV": 28, "1.5 eV": 24, "2 eV": 8.8, "3 eV": 2.3, "5 eV": 3.8}, "plasmonic_quality_−ε1/ε2_at_633_nm": 1.9, "colour_CIELAB": {"L*": 92, "a*": -1, "b*": 3, "C*": 3}, "sunlight_absorbed_by_an_opaque_piece_percent": 21, "daylight_through_a_10_nm_film_percent": 38, "width_of_hyperbolic_range_eV": 0.0, "absorption_of_a_small_sphere_in_water_um2_per_um3": {"400 to 700 nm": 28, "700 to 1350 nm": 2.9}, "mean_interband_ε2_from_800_to_2500_nm": 44}, "structure": {"cell": {"a": 4.687, "c": 8.472}, "sites": [["Ba", "1a", 0, 0, 0], ["Ag", "1b", 0, 0, 0.5], ["Ag", "1d", 0.5, 0.5, 0.5], ["Ag", "4i", 0, 0.5, 0.312], ["Zn", "2h", 0.5, 0.5, 0.1575]], "relaxed_in": "r²SCAN", "starting_structure": "a calculated one from the Alexandria database"}, "ground_state": {"method": "r²SCAN", "program": "dft", "energy_above_hull_meV_per_atom": 60, "magnetic_order": "none"}, "notes_on_the_results": {"notes": ["The free electrons' plasma energy is 5.45 eV (5.5 across c and 5.4 along c). With the transitions between bands, the lowest plasmon lies at 7.23 eV, where the mean ε₁ rises through zero and ε₂, with the free electrons' part, is 1.8. By axis, the lowest plasmons are: 7.24 eV (a zero at 3.76 eV is too damped) across c and 7.22 eV (a zero at 4.01 eV is too damped) along c.", "Up to 8 eV, the mean ε₂ of the transitions between bands has a local peak of 4.0 at 4.6 eV. It is already over 1 at 0.3 eV, the lowest energy that is looked at, so no onset is given. A clear window, in which it stays under 1 just above the plasmon, is looked for only where the plasmon lies under 5 eV.", "At 633 nm, depending on the polarisation, it reflects 80% across c and 86% along c, a contrast of 6 points.", "Between 0.5 and 5 eV, a small sphere of it in water absorbs with its most prominent peak at 3.22 eV, where its cross-section for each volume is 183 μm² per μm³ and ε is −3.7 + 1.3i for the polarisation that absorbs most. The sphere's plasmon needs ε₁ near −3.5 and a small ε₂.", "From 4.01 eV to 4.60 eV, ε₁ is negative for one polarisation and positive for another, and that is the widest of several such stretches. But to count as hyperbolic it has to be larger in size than ε₂ in both, and no such range is 0.05 eV wide. Within that stretch it comes nearest at 4.20 eV, where ε is −1.1 + 4.3i across c and 0.65 + 3.2i along c."]}, "run_times": {"this_property": ["r²SCAN single point with independent-particle optics (9 atoms, 405 k-points, 135 bands, k·p interpolation between the k-points): 95 s on 4 vCPUs (AMD EPYC)."]}}